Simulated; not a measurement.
{"formula": "Cu2NiF9", "space_group": "C2", "property": "effective masses", "method": {"name": "r²SCAN+U without spin–orbit coupling or phonons, as the bare bands' conductivity masses, averaged over each edge's carriers at 300 K", "program": "The DFT code and BoltzTraP2 26.3.1"}, "notes": ["A carrier's mass is the harmonic mean over directions.", "The distance to the next band is the least at one k-point, among the states within 0.1 eV of the edge.", "The moments are held in their order, which a real crystal may have lost at 300 K. Another order, even of nearly the same energy, can halve or double a heavy mass.", "Values are capped at 50 mₑ. A heavier mass is only rough, and the interpolation's noise can make it far too light.", "These masses can depend strongly on the U, and with the same U two codes differed by a quarter in one of our tests. Real carriers in such a crystal may hop as small polarons, which are left out.", "The remaining notes are on the crystal's structure and ground state.", "The crystal's structure is within 0.1 Å of space group P321.", "r²SCAN+U can choose the wrong magnetic order, or give one to a crystal that really has none.", "With a U, an order of the d orbitals can distort a crystal far more than it really does."], "caution": "Some of these results are doubtful; see the notes after them.", "structure": {"cell": {"a": 9.141, "b": 5.261, "c": 6.495, "beta": 90.28}, "sites": [["Cu", "4c", 0.1671, 0, 0.665], ["Ni", "2a", 0, 0.4992, 0], ["F", "2b", 0, 0.9777, 0.5], ["F", "4c", 0.0801, 0.2425, 0.8347], ["F", "4c", 0.0934, 0.7423, 0.8323], ["F", "4c", 0.1633, 0.5143, 0.1708], ["F", "4c", 0.2379, 0.2637, 0.5012]], "relaxed_in": "r²SCAN+U (U = 2.4 eV on Ni)", "starting_structure": "a calculated one, made by putting other elements into a structure from the Materials Project or the Crystallography Open Database and relaxing it with the learned potential PET-OMat"}, "values": {"electron_mass_mₑ": 11, "electron_masses_by_direction_mₑ": {"along a": 7.2, "along b": 7.3, "along c": "over 50"}, "electron_density_of_states_mass_mₑ": 7.7, "effective_density_of_conduction_states_at_300_K_per_cm3": 5.4e+20, "distance_to_the_next_conduction_band_of_its_spin_eV": 0.02, "hole_mass_mₑ": 2.0, "hole_masses_by_direction_mₑ": {"along b": 1.4, "at 19° from [10−1]": 1.5, "along [101]": 8.0}, "hole_density_of_states_mass_mₑ": 5.7, "effective_density_of_valence_states_at_300_K_per_cm3": 3.4e+20, "distance_to_the_next_valence_band_of_its_spin_eV": 0.0}, "ground_state": {"method": "r²SCAN+U", "program": "dft", "energy_above_hull_meV_per_atom": 58, "magnetic_order": "antiferromagnetic"}, "notes_on_the_results": {"notes": ["Electrons: 7.24 mₑ along a, 7.32 along b and 97 along c, with a harmonic mean of 10.5. Their density-of-states mass, with all bands and valleys, is 7.73 mₑ. At the edge's own wavevector, the next band of its spin lies 0.13 eV higher. Among the states within 0.1 eV of the edge, that vertical distance falls to about 0.02 eV.", "The gap of these bands, 1.48 eV, is well under HSE06's, 3.22, but HSE06 can overstate the gaps of such compounds, so either may be the nearer.", "The magnetic cell is twice as large as the crystal's primitive cell. That folds the bands, so the next band can be the same one, brought from another wavevector.", "A check of the slopes at some points suggests that the interpolation makes the holes about 9% too heavy.", "The remaining notes are on the crystal's structure and ground state.", "The crystal's relaxation began in space group P321 with 12 atoms in the primitive cell, and didn't keep that symmetry.", "The crystal has moments on Cu, which has no U, and in our tests on such compounds the gap in r²SCAN+U was typically a third of HSE06's."], "on_the_method": {"known_error": "We have no test on magnets or on bands as narrow as its electrons', whose masses depend strongly on the functional and the U, and whose real carriers often hop as small polarons."}}, "run_times": {"this_property": ["r²SCAN+U single point with band energies, 7 runs (24 atoms, 120 k-points, spin-polarised): from 56 s (bands at 57 k-points) to 2.5 min (bands at 283 k-points) on 16 vCPUs (AMD EPYC), summing to 11 min.", "BoltzTraP2, band interpolation and Boltzmann transport (24 atoms, 30 bands, 571 irreducible k-points): 23 s on 4 vCPUs (AMD EPYC).", "Together these used 2.9 vCPU-hours."]}}